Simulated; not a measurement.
{"formula": "Ba2Pt4CuIn3", "space_group": "P-4m2", "property": "Bader charges", "method": {"name": "r²SCAN, with Bader's analysis of the density", "program": "our DFT code", "known_error": "In our tests on over 100 crystals, our DFT code's and VASP's mean charges of an element differed by 0.01 e in the median, and by about 0.3 e at most, in perchlorates, where our DFT code's match a calculation with all the electrons."}, "notes": ["Sites are numbered by element in the order of the structure's list, and are given only where an element's atoms differ by 0.05 e or more.", "A Bader charge is not an oxidation state: in a salt it's usually smaller, and in an alloy it also counts how the atoms share the space.", "Our own script averages the atoms' charges, and gives any maximum of the density on a bond between two like atoms of a non-metal or metalloid to those atoms.", "Electrons between the atoms, as in an electride, count as an atom's unless the density has a maximum there.", "The values leave out spin–orbit coupling."], "values": {"mean_charges_e": {"Ba": 1.33, "Pt": -1.11, "Cu": 0.09, "In": 0.56}, "charges_of_unlike_sites_e": {"Pt1": -1.01, "Pt2": -0.99, "Pt3": -1.22}, "mean_basin_volumes_Å3": {"Ba": 25.6, "Pt": 27.2, "Cu": 16.4, "In": 19.4}}, "structure": {"cell": {"a": 4.688, "c": 10.671}, "sites": [["Ba", "2g", 0, 0.5, 0.2505], ["Pt", "1a", 0, 0, 0], ["Pt", "1b", 0.5, 0.5, 0], ["Pt", "2g", 0, 0.5, 0.6237], ["Cu", "1c", 0.5, 0.5, 0.5], ["In", "1d", 0, 0, 0.5], ["In", "2g", 0, 0.5, 0.8763]], "relaxed_in": "r²SCAN", "starting_structure": "a calculated one from the Alexandria database"}, "ground_state": {"method": "r²SCAN", "program": "our DFT code", "energy_above_hull_meV_per_atom": 69, "magnetic_order": "none"}, "run_times": {"this_property": ["Our DFT code, r²SCAN single point with Bader charges (10 atoms, 384 k-points): 40 s on 4 vCPUs (AMD EPYC)."]}}